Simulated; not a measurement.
{"formula": "LaBi3Cr4O12", "space_group": "Pm", "property": "Bader charges", "method": {"name": "r²SCAN+U (U = 1 eV on Cr), with Bader's analysis of the density", "program": "our DFT code", "known_error": "In our tests on over 100 crystals, our DFT code's and VASP's mean charges of an element differed by 0.01 e in the median, and by about 0.3 e at most, in perchlorates, where our DFT code's match a calculation with all the electrons."}, "notes": ["A Bader charge is not an oxidation state: in a salt it's usually smaller, and in an alloy it also counts how the atoms share the space.", "Our own script averages the atoms' charges, and gives any maximum of the density on a bond between two like atoms of a non-metal or metalloid to those atoms.", "The values leave out spin–orbit coupling.", "The remaining notes are on the crystal's structure and ground state.", "In our tests on oxides, the gap in r²SCAN with a U missed measured ones by 0.5 eV on average, and was about as often too wide as too narrow.", "With spin–orbit coupling a gap in r²SCAN+U is usually too narrow, so it needn't be nearer the real one than the gap without.", "r²SCAN+U can choose the wrong magnetic order, or give one to a crystal that really has none."], "structure": {"cell": {"a": 5.436, "b": 7.759, "c": 5.552, "beta": 90.21}, "sites": [["La", "1a", -0.0012, 0, -0.0051], ["Bi", "1a", 0.4836, 0, 0.5036], ["Bi", "1b", 0.496, 0.5, 0.4106], ["Bi", "1b", 0.9814, 0.5, 0.9097], ["Cr", "2c", 0.4892, 0.251, 0.9578], ["Cr", "2c", 0.991, 0.2511, 0.4571], ["O", "1a", 0.5596, 0, 0.9348], ["O", "1a", 0.9052, 0, 0.4442], ["O", "1b", 0.0765, 0.5, 0.4778], ["O", "1b", 0.4045, 0.5, 0.9861], ["O", "2c", 0.1971, 0.2137, 0.7487], ["O", "2c", 0.2852, 0.2069, 0.2511], ["O", "2c", 0.6967, 0.2925, 0.6659], ["O", "2c", 0.7868, 0.2913, 0.1631]], "relaxed_in": "r²SCAN+U (U = 1 eV on Cr)", "starting_structure": "a guess, made by putting other elements into another crystal's structure, and relaxing or resizing it with learned potentials"}, "values": {"mean_charges_e": {"La": 2.15, "Bi": 1.97, "Cr": 1.86, "O": -1.29}, "mean_basin_volumes_Å3": {"La": 16.9, "Bi": 16.3, "Cr": 7.5, "O": 11.5}}, "ground_state": {"method": "r²SCAN+U", "program": "our DFT code", "energy_above_hull_meV_per_atom": 18, "magnetic_order": "antiferromagnetic"}, "run_times": {"this_property": ["Our DFT code, r²SCAN+U single point with Bader charges (20 atoms, 168 k-points, spin-polarised): 74 s on 16 vCPUs (AMD EPYC)."]}}